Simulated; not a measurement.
{"formula": "MgTiNb", "space_group": "P4/nmm", "property": "relaxed structure and formation energy", "method": {"name": "r²SCAN", "program": "dft", "known_error": "On alloys and other crystals with few anions or none in our tests, it missed measured formation enthalpies by 0.05 eV per atom and volumes by 1.5% on average. Its competing phases and elements may have used any of our builds. Put on one zero, their energies agreed within 0.13 meV per atom in nine of ten, but about one magnetic run in fifty ended in another state."}, "notes": ["A learned potential took the relaxation's first steps, and DFT finished it. No distortion of lower symmetry was looked for, except any that an order of spins or orbitals brings, so the crystal may be unstable against one.", "The hull is built from a list of measured and predicted phases of these elements, in the same method. Most of those were relaxed by a learned potential and then loosely by DFT, which in a few left the potential's cell as it was.", "In our tests the cohesive energies of 22 transition metals missed by 0.4 eV per atom on average, and a compound carries its elements' errors in proportion.", "The states at the Fermi level are averaged over about 0.1 eV.", "The formation energy is relative to hcp Mg, ω-Ti (lower in r²SCAN than its usual form) and bcc Nb.", "Our list of phases has no other structure of this formula, so none was compared."], "values": {"formation_energy_eV_per_atom": 0.053, "energy_above_hull_meV_per_atom": 53, "cohesive_energy_eV_per_atom": 4.22, "band_gap_eV": 0.0, "states_at_fermi_level_per_eV_per_atom": 0.85, "unenhanced_sommerfeld_coefficient_mJ_per_K2_per_mol_of_atoms": 2.0, "density_g_per_cm3": 4.75, "volume_Å3_per_atom": 19.24, "magnetic_order": "none", "dimensions_of_bonding": 3, "is_polar": false, "nearest_neighbours_Å": {"Ti–Nb": 2.79, "Mg–Ti": 3.06}, "neighbours": {"Mg": "4 Ti at 3.06 Å and 8 Mg (4 at 3.07 and 4 at 3.31 Å)", "Ti": "5 Nb (4 at 2.79 and 1 at 3.11 Å), 4 Mg at 3.06 Å and 4 Ti at 3.31 Å", "Nb": "5 Ti (4 at 2.79 and 1 at 3.11 Å) and 8 Nb (4 at 2.83 and 4 at 3.31 Å)"}, "shortest_distances_of_other_pairs_Å": {"Mg–Nb": 3.49}, "lowest_mixture_of_other_formulas": [{"formula": "Mg", "share_of_atoms": 0.333}, {"formula": "Nb", "share_of_atoms": 0.333}, {"formula": "Ti", "share_of_atoms": 0.333}], "energy_above_that_mixture_meV_per_atom": 53}, "structure": {"origin_choice": 2, "cell": {"a": 3.307, "c": 10.558}, "sites": [["Mg", "2c", 0.25, 0.25, 0.0944], ["Ti", "2c", 0.25, 0.25, 0.7192], ["Nb", "2c", 0.25, 0.25, 0.4248]], "relaxed_in": "r²SCAN", "before_relaxation": {"source": "a calculated one from the Alexandria database", "space_group": "P4/nmm", "origin_choice": 2, "cell": {"a": 3.32, "c": 10.569}, "sites": [["Mg", "2c", 0.25, 0.25, 0.0952], ["Ti", "2c", 0.25, 0.25, 0.7192], ["Nb", "2c", 0.25, 0.25, 0.4239]]}}, "notes_on_the_results": {"notes": ["No lower state came from starting with parallel or opposed spins."]}, "run_times": {"relaxation_and_ground_state": ["The learned potential PET-MAD, first guess at the structure, which DFT may not use (6 atoms): 8 s on 4 vCPUs (AMD EPYC).", "r²SCAN single point, 10 runs: from 6 s (6 atoms, 288 k-points, light settings) to 25 s (12 atoms, 144 k-points, spin-polarised, light settings) on 4 vCPUs, summing to 2.1 min.", "r²SCAN single point (12 atoms, 144 k-points, spin-polarised, light settings): 14 s on 16 vCPUs (AMD EPYC).", "r²SCAN relaxation (6 atoms, 324 k-points, 6 steps): 13 s on 4 vCPUs (AMD EPYC).", "r²SCAN single point with band energies (6 atoms, 392 k-points, bands at 196 k-points): 9 s on 4 vCPUs (AMD EPYC).", "Together these used 14 vCPU-minutes."]}}